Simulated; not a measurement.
{"formula": "V6PtAu", "space_group": "Pm-3", "property": "magnetic ordering temperature, exchange couplings and magnons", "method": {"name": "r²SCAN linear response, with a classical Monte Carlo", "program": "The DFT code and UppASD 6.0.2"}, "notes": ["The spins are turned slightly, with all the electrons free to relax, and the energy is mapped on E = −Σ J e·e over pairs of unit vectors, so a positive J favours parallel spins.", "The model leaves out anisotropy, which can hold a collinear order against a small gain.", "The Curie–Weiss temperature is much rougher than an ordering temperature, and can have the wrong sign where couplings compete.", "A coupling's neighbours are the number of such pairs that an atom of its first site has, on average.", "The values leave out spin–orbit coupling.", "The remaining notes are on the crystal's structure and ground state.", "r²SCAN can give a metal moments that are too large, or that the real one lacks, and can choose the wrong order."], "caution": "Some of these results are doubtful; see the notes after them.", "values": {"neel_temperature_K": null, "mean_field_temperature_K": null, "curie_weiss_temperature_K": -318, "model_keeps_the_order": false, "magnon_bandwidth_meV": null, "mean_spins_with_what_they_induce_μB": {"V": 1.12}, "chief_couplings": [{"pair": "V–V", "distance_Å": 2.38, "neighbours": 1, "spins": "opposed", "J_meV": -56.2}, {"pair": "V–V", "distance_Å": 2.46, "neighbours": 1, "spins": "opposed", "J_meV": -52.4}, {"pair": "V–V", "distance_Å": 2.96, "neighbours": 8, "spins": "half opposed", "J_meV": {"from": -6.4, "to": 0.2}}, {"pair": "V–V", "distance_Å": 4.5, "neighbours": 8, "spins": "half opposed", "J_meV": -4.3}, {"pair": "V–V", "distance_Å": 4.84, "neighbours": 2, "spins": "parallel", "J_meV": 3.8}, {"pair": "V–V", "distance_Å": 4.84, "neighbours": 2, "spins": "parallel", "J_meV": 2.4}, {"pair": "V–V", "distance_Å": 4.84, "neighbours": 2, "spins": "parallel", "J_meV": 0.4}, {"pair": "V–V", "distance_Å": 5.39, "neighbours": 2, "spins": "opposed", "J_meV": -4.4}, {"pair": "V–V", "distance_Å": 5.39, "neighbours": 2, "spins": "opposed", "J_meV": 2.2}]}, "structure": {"cell": {"a": 4.837}, "sites": [["V", "6f", 0.246, 0, 0.5], ["Pt", "1a", 0, 0, 0], ["Au", "1b", 0.5, 0.5, 0.5]], "relaxed_in": "r²SCAN", "starting_structure": "a calculated one from the Open Quantum Materials Database"}, "ground_state": {"method": "r²SCAN", "program": "dft", "energy_above_hull_meV_per_atom": 22, "magnetic_order": "antiferromagnetic"}, "notes_on_the_results": {"notes": ["The state that began with all its spins parallel has moments of quite other sizes, and lies 32 meV per spin above this order in r²SCAN, which is far less than in the model. So its spins don't follow the model, and none of these values can be relied on.", "In this calculation it is a metal.", "All of one atom's couplings add up to: V +117 meV. In such a sum each counts as positive where it favours this order. The model fades them out between 12 and 24 Å, and each sum is of the faded ones, though the chief couplings are given whole. Pairs that the crystal's symmetry relates have different couplings in this order, which no Heisenberg model on a rigid lattice would give. The couplings are therefore averaged, and then add up to: V +142 meV. In the model, parallel spins lie 112 meV per spin above this order, with the structure held.", "In the model this order is stable against every small turn, so no spiral, canting or other order lies lower. That is for the averaged couplings. With those that were calculated, a small turn lowers this order's energy markedly, so a canted state or another order may lie lower.", "In a classical Monte Carlo (UppASD) it orders at 300 K, against 548 K in mean field. Moments this small change their size as they turn, which the model leaves out, so the temperatures may be wrong by a factor of two or more. Couplings that oppose this order cancel 38% of those that favour it. The Monte Carlo's figure is sensitive to errors in that share.", "Magnons, by UppASD's linear spin-wave theory without anisotropy: their band is 284 meV wide, and the lowest branch's long waves travel at up to 55 km/s. Another branch, with little or no gap, reaches 90 km/s, by the same theory in our own scripts. The second is taken as the magnons' speed. The higher magnons would be broadened by the electrons' spin flips. The model holds these small moments at a fixed size, so its magnons may be far off.", "Since the couplings that were calculated leave this order far from stable, neither its ordering temperatures nor its magnons count as values.", "The response is on a k-mesh of 864 points, with a smearing of 0.1 eV.", "A metal's distant couplings converge slowly. In our test on 142 metals of up to 16 atoms, by the force theorem, a k-mesh 1.5 times as fine, with the couplings faded out by 36 Å, changed the mean-field temperature by a median 1%. It changed those stiffnesses and magnon speeds that we would give as values by a median 3%, and one in ten by over 14%, and it reversed the order's stability against small turns in 9 of the metals."]}, "run_times": {"this_property": ["r²SCAN single point (8 atoms, 128 k-points, spin-polarised, light settings): 13 s on 4 vCPUs (AMD EPYC).", "r²SCAN single point with exchange couplings (8 atoms, 864 k-points, spin-polarised): 15 min on 16 vCPUs (Intel Xeon).", "UppASD, classical Heisenberg Monte Carlo temperature scan with the model's ground state and spin waves (6 spins and 9,090 couplings per cell, supercells of some thousands of spins): 15 min on 4 vCPUs (AMD EPYC).", "Together these used 4.9 vCPU-hours."]}}